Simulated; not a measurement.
{"formula": "C26H34Br4Ru2", "space_group": "P-1", "property": "effective masses", "method": {"name": "r²SCAN+rVV10 without spin–orbit coupling or phonons, as the bare bands' conductivity masses, averaged over each edge's carriers at 300 K", "program": "The DFT code and BoltzTraP2 26.3.1"}, "notes": ["A carrier's mass is the harmonic mean over directions.", "The distance to the next band is the least at one k-point, among the states within 0.1 eV of the edge.", "A density-of-states mass gives the effective density of states at 300 K, and can lie under the conductivity mass where a band isn't parabolic.", "Values are capped at 50 mₑ. A heavier mass is only rough, and the interpolation's noise can make it far too light.", "Coordinates of k are in the reciprocal axes of the conventional cell.", "The remaining notes are on the crystal's structure and ground state.", "In a crystal of molecules, the gap in r²SCAN+rVV10 was typically 35 to 45% narrower than by G₀W₀ in our tests."], "values": {"electron_mass_mₑ": 4.4, "electron_masses_by_direction_mₑ": {"at 2° from [110]": 1.8, "at 9° from [1−1−1]": 12, "at 13° from [101]": 20}, "electron_density_of_states_mass_mₑ": 4.4, "effective_density_of_conduction_states_at_300_K_per_cm3": 2.3e+20, "conduction_bottom_at": "zone-boundary point k = (0.5, −0.5, 0.5)", "distance_to_the_next_conduction_band_eV": 0.15, "hole_mass_mₑ": 16, "hole_masses_by_direction_mₑ": {"at 6° from b": 8.1, "at 12° from the normal to the bc plane": 18, "normal to the ab plane": "over 50"}, "hole_density_of_states_mass_mₑ": 9.6, "effective_density_of_valence_states_at_300_K_per_cm3": 7.4e+20, "valence_top_at": "zone-boundary point k = (0, 0, 0.5)", "distance_to_the_next_valence_band_eV": 0.0}, "structure": {"cell": {"a": 8.328, "b": 8.542, "c": 9.802, "alpha": 103.05, "beta": 97.34, "gamma": 99.91}, "sites": [["Ru", "2i", 0.2116, 0.0993, 0.119], ["C", "2i", 0.0123, 0.6003, 0.4059], ["C", "2i", 0.1065, 0.5453, 0.6306], ["C", "2i", 0.1184, 0.6453, 0.5365], ["C", "2i", 0.2184, 0.3625, 0.1709], ["C", "2i", 0.2435, 0.0802, 0.4984], ["C", "2i", 0.2444, 0.3082, 0.2974], ["C", "2i", 0.2836, 0.3779, 0.9299], ["C", "2i", 0.3167, 0.3278, 0.0653], ["C", "2i", 0.3705, 0.2215, 0.3239], ["C", "2i", 0.4001, 0.1686, 0.4598], ["C", "2i", 0.4424, 0.2366, 0.0887], ["C", "2i", 0.4684, 0.1857, 0.2157], ["C", "2i", 0.4863, 0.3195, 0.5802], ["H", "2i", 0.0241, 0.6782, 0.3327], ["H", "2i", 0.1144, 0.4195, 0.1502], ["H", "2i", 0.1877, 0.5829, 0.7333], ["H", "2i", 0.1535, 0.1589, 0.5139], ["H", "2i", 0.1508, 0.3652, 0.8966], ["H", "2i", 0.185, 0.9687, 0.4159], ["H", "2i", 0.1587, 0.325, 0.371], ["H", "2i", 0.2092, 0.7597, 0.5654], ["H", "2i", 0.2741, 0.0482, 0.5991], ["H", "2i", 0.3422, 0.5075, 0.948], ["H", "2i", 0.3327, 0.3051, 0.8449], ["H", "2i", 0.4015, 0.4025, 0.6045], ["H", "2i", 0.4053, 0.6123, 0.4482], ["H", "2i", 0.4848, 0.0839, 0.4436], ["H", "2i", 0.4434, 0.8926, 0.7737], ["H", "2i", 0.4723, 0.718, 0.3241], ["H", "2i", 0.5131, 0.1996, 0.0056], ["Br", "2i", 0.0947, 0.9739, 0.8525], ["Br", "2i", 0.2299, 0.8069, 0.1332]], "relaxed_in": "r²SCAN+rVV10", "starting_structure": "a measured one from the Crystallography Open Database"}, "ground_state": {"method": "r²SCAN+rVV10", "program": "dft", "energy_above_hull_meV_per_atom": 81, "magnetic_order": "none"}, "notes_on_the_results": {"notes": ["Holes, whose edge lies at the zone-boundary point k = (0, 0, 0.5): 8.08 mₑ at 6° from b, 17.6 at 12° from the normal to the bc plane and 98 normal to the ab plane, with a harmonic mean of 15.7. Their density-of-states mass, with all bands and valleys, is 9.59 mₑ. At the edge's own wavevector, the next band lies 0.10 eV lower. Among the states within 0.1 eV of the edge, that vertical distance falls to zero.", "The remaining notes are on the crystal's structure and ground state.", "Its volume ends 6% smaller than in the measured structure from which it began. The calculation leaves out thermal and zero-point expansion."], "on_the_method": {"known_error": "We have no test on crystals of molecules or on bands as narrow as its electrons' and holes', whose masses depend strongly on the functional, and whose real carriers often hop as small polarons."}}, "run_times": {"this_property": ["r²SCAN+rVV10 single point with band energies, 4 runs (66 atoms, 18 k-points): from 27 s (bands at 51 k-points) to 50 s (bands at 320 k-points) on 16 vCPUs, summing to 2.6 min.", "BoltzTraP2, band interpolation and Boltzmann transport (66 atoms, 9 bands, 304 irreducible k-points): 3 s on 4 vCPUs (Intel Xeon).", "Together these used 42 vCPU-minutes."]}}